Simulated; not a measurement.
{"formula": "NaP2Po", "space_group": "P2_1/m", "property": "orbital make-up of the electronic states", "method": {"name": "r²SCAN+rVV10, with Löwdin's projections of the states", "program": "our DFT code", "known_error": "In our tests on 61 crystals, our DFT code and VASP agreed within 0.05 eV on a centre and 1 point on a share nine times in ten, but another choice of orbitals often changes a share by 10 to 60% of itself, and typically moves a centre by 0.1 eV, or by 0.3 for an early metal's d and 0.7 for a metal's p."}, "notes": ["Our DFT code projects the states on free atoms' orbitals, made orthogonal by Löwdin's method, and our own script averages over energy, so counts and shares are approximate.", "A shell's centre is the mean energy of the middle 80% of its filled states, over all its element's atoms, and its marks are the means around their 10% and 90% points. Its count includes its share of the bonds, so a formally empty shell has one too.", "Energies are from the valence-band top, and states are counted down to −17 eV. A shell may have gaps between its marks, so its centre is a mean and needn't be a level. Weight in a distant band can pull a mark far out, and the centre too.", "The shares of the highest filled and the lowest empty state are means over any states that are degenerate with them. Those within 0.3 eV can differ, since a flatter band nearby can outweigh that state.", "The rest of the states lies in shells that aren't named, such as most elements' outer s, or in no orbital, as between the atoms. Most metals' empty p shells aren't projected on, so their neighbours' counts and shares take in part of that weight.", "These states are calculated without spin–orbit coupling, which would split Po 6p.", "The remaining notes are on the crystal's structure and ground state.", "Nearly all the compounds of Po from which the hull is built are copies of like elements' compounds, so a missing competing phase is likelier than usual.", "Without spin–orbit coupling, the gap in r²SCAN+rVV10 of a compound of Pb, Bi or Po can be far wider than the real one, as it is in PbTe and Bi₂Te₃.", "With spin–orbit coupling a gap in r²SCAN+rVV10 is usually too narrow, so it needn't be nearer the real one than the gap without."], "structure": {"cell": {"a": 6.403, "b": 6.522, "c": 10.005, "beta": 93.08}, "sites": [["Na", "2e", 0.037, 0.25, 0.1199], ["Na", "2e", 0.2493, 0.25, 0.5015], ["P", "2e", 0.4614, 0.25, 0.7856], ["P", "2e", 0.4947, 0.25, 0.2022], ["P", "4f", 0.3747, -0.0019, 0.9189], ["Po", "2e", 0.7337, 0.25, 0.4323], ["Po", "2e", 0.8656, 0.25, 0.7658]], "relaxed_in": "r²SCAN+rVV10", "starting_structure": "a guess, made by putting other elements into another crystal's structure, with its cell estimated from like compounds, by learned potentials and a fit to DFT's volumes"}, "values": {"filled_shells": {"P 3p": {"electrons_per_atom": 3.4, "centre_eV": -4.36, "lower_mark_eV": -10.5, "upper_mark_eV": -1.4}, "Po 6p": {"electrons_per_atom": 4.4, "centre_eV": -1.77, "lower_mark_eV": -4.5, "upper_mark_eV": -0.5}}, "shares_within_0.3_eV_of_the_valence_band_top_percent": {"Po 6p": 63, "P 3p": 28, "the rest": 9}, "shares_within_0.3_eV_of_the_conduction_band_bottom_percent": {"Po 6p": 39, "P 3p": 39, "the rest": 22}, "shares_of_the_highest_filled_state_percent": {"Po 6p": 62, "P 3p": 28, "the rest": 10}, "shares_of_the_lowest_empty_state_percent": {"P 3p": 41, "Po 6p": 34, "the rest": 25}}, "ground_state": {"method": "r²SCAN+rVV10", "program": "our DFT code", "energy_above_hull_meV_per_atom": 21, "magnetic_order": "none"}, "run_times": {"this_property": ["Our DFT code, r²SCAN+rVV10 single point with density of states (16 atoms, 75 k-points, 486-point k-mesh for the density of states): 70 s on 16 vCPUs (Intel Xeon)."]}}